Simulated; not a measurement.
{"material": "amorphous SiO₂/largely crystalline HfO₂ with an oxide layer of Be, at 3.6×10¹⁴ cations/cm²", "family": "thinner and thicker dipole layers between amorphous silica and largely crystalline hafnia", "design": {"dopant": "Be", "codopant": null, "share": 50, "cations": 4}, "added_cations_1e14_per_cm2": {"Be": 3.63}, "method": "Learned potentials made this structure. NEP89 quenched the two films, and PET-MAD relaxed them, and then, with every mass set to 25 u, melted the middle of the stack at 5000 K, held it at 3200 K for 4.5 ps, cooled it to 1400 K in 9 ps and then to 100 K, and relaxed it. r²SCAN at 500 eV (PAW, Γ point, dipole correction) then relaxed it for up to 12 steps, towards 0.12 eV/Å. Atoms tagged 0 stayed where the potentials put them, and those tagged 2 moved as one body. The undoped stacks' and crystalline oxides' values were calculated beforehand in the DFT code, with the same PAW files. A threshold shift is the vacuum step of a blank, which is the same stack with a layer of HfO₂, less this stack's. The blank's layer has as many cations as this one. What HSE06 adds to the blank is taken from a blank with eight. No cell was tested for whether bonds still join the silica to the hafnia.", "check_against_measurements": "At this dose the method failed its check. With La, Al and Y, mean shifts from the blank were 0.165 V off, where predicting no shift gives 0.166, though the three came out in the measured order. From the stack with no layer, which wasn't the check's zero, they were 0.05 V off. The measured values were interpolated or scaled from other doses, and the other elements and quantities are unchecked at this one. No measured shift was compared for Be.", "limits": "There is no silicon channel, gate metal or fixed charge, and the layer was put at the interface by hand. The potentials have no explicit long-range electrostatics. PET-MAD's energies favour large dipoles more than r²SCAN's do, so it probably exaggerates differences between layers. The slab's free faces can set its gap. The melt's height is fixed by an assumed volume for each oxide, which the added thickness mostly repeats.", "note": "This is one small glass. Its step scatters from glass to glass by 0.6 to 1.2 V, depending on the layer, so only the mean of many is a prediction. A state's shares are as the DFT code divides it among the atoms, and another division would give other shares.", "zero_of_the_shifts": "The blank only adds HfO₂ to HfO₂, which should shift nothing, yet its vacuum step lies 0.21 ± 0.05 V from that of the stack with no layer, for an unknown cause. So the zero of these shifts is unsure by about that much, and those from the blank were mostly more negative than the measured ones.", "threshold_shift_of_all_cells_V": {"mean": 0.007, "standard_error": 0.064, "cells": 128, "mean_from_the_stack_with_no_layer": 0.22}, "r2SCAN": {"vacuum_step_hafnia_less_silica_eV": -0.561, "slab_gap_eV": 4.205, "highest_filled_state_shares": {"Si": 0.0, "O": 0.95, "Hf": 0.05, "Be": 0.0}, "lowest_empty_state_shares": {"Si": 0.0, "O": 0.38, "Hf": 0.62, "Be": 0.0}, "threshold_shift_V": -1.246, "largest_force_left_eV_per_angstrom": 0.668, "dopants": {"Be": {"effective_coordination_number": 3.42, "oxygen_bond_angstrom": 1.571, "share_of_its_oxygens_on_Si": 0.7, "share_of_its_oxygens_on_Hf": 0.5}}, "Si_O_Si_bridges": 41, "oxygens_on_one_Si": 14, "O_O_bonds": 0}, "structure_from_the_learned_potentials": {"cell_angstrom": [10.5, 10.5, 27.0], "elements": "Si O O Si O O Si O O O O O O O O O O O Si Si O Si O O O O Si Si O O Si O O Si Si O Si O Si Si O O O O Si Si O O O O O O O Si Si O O O Si Si Si O O Si O O O Si O O O Si O Hf Hf O Hf O O O Hf O O Hf O O O O O O Hf Hf Hf O O O O Hf O Hf Hf O O Hf Hf O O Hf O Hf Hf O Hf O Hf O Hf O O O O O Hf O O Hf O O O Hf O O O O O O O O O O O Hf O Hf O Be O O Be Be Be O", "tags": "11011001011100100110111101100100010001010000011110010010001101101000101011122212211221222112121122221112122112222112111122112212112121122122111211111111", "positions_angstrom": [[3.703, 10.228, 11.537], [3.339, 6.464, 10.013], [6.627, 9.704, 5.486], [2.83, 5.527, 13.683], [7.959, 7.085, 12.064], [6.718, 4.893, 7.68], [4.509, 2.993, 8.393], [5.87, 2.967, 9.289], [7.6, 8.615, 7.778], [1.44, 3.756, 10.928], [6.157, 5.357, 12.08], [5.447, 9.73, 15.271], [5.556, 5.339, 5.343], [1.045, 4.351, 6.004], [4.135, 9.871, 10.004], [8.348, 3.036, 8.343], [1.243, 9.675, 5.617], [7.734, 4.754, 10.179], [0.588, 4.616, 12.018], [0.204, 8.68, 6.394], [4.424, 9.167, 12.548], [7.988, 8.743, 12.252], [4.034, 1.25, 11.925], [9.28, 7.688, 9.586], [4.457, 6.346, 7.463], [6.923, 9.3, 13.373], [2.078, 6.859, 10.943], [7.862, 9.688, 6.563], [9.864, 2.401, 6.306], [9.763, 2.404, 10.399], [4.021, 10.445, 8.503], [7.293, 3.114, 5.895], [2.915, 6.08, 5.37], [0.743, 2.67, 9.911], [3.371, 5.82, 8.525], [4.822, 3.277, 6.814], [7.117, 3.914, 8.924], [7.618, 9.263, 10.712], [1.555, 5.878, 6.259], [7.15, 6.038, 11.026], [3.652, 4.265, 8.943], [3.831, 10.454, 5.382], [1.917, 5.953, 7.841], [3.85, 1.557, 8.592], [6.113, 4.17, 6.341], [0.883, 0.308, 11.372], [6.703, 7.041, 9.795], [9.63, 4.151, 12.358], [9.329, 9.232, 13.055], [1.891, 1.73, 6.235], [5.171, 9.845, 7.521], [1.566, 1.306, 10.281], [8.015, 0.734, 7.052], [0.844, 2.901, 6.74], [7.403, 2.258, 13.742], [9.223, 9.119, 5.885], [2.683, 10.059, 7.667], [0.941, 3.118, 8.353], [0.086, 8.649, 9.558], [7.743, 8.236, 9.392], [2.395, 0.167, 6.18], [1.489, 8.08, 10.11], [5.825, 2.138, 14.058], [8.362, 2.306, 6.873], [10.32, 9.926, 10.516], [4.749, 7.971, 5.464], [0.517, 7.113, 6.002], [4.431, 6.442, 5.848], [0.362, 0.918, 12.802], [0.293, 8.938, 8.001], [1.479, 4.694, 13.401], [5.069, 9.499, 5.922], [2.15, 9.89, 11.838], [3.803, 0.169, 16.182], [9.911, 0.141, 14.341], [3.658, 9.117, 19.838], [4.776, 7.368, 20.126], [6.141, 0.366, 21.599], [2.215, 7.12, 17.6], [3.657, 5.622, 19.838], [4.773, 0.367, 20.124], [7.808, 3.925, 17.231], [7.849, 2.198, 12.243], [7.439, 9.111, 21.227], [3.658, 2.12, 19.836], [10.446, 9.19, 15.741], [8.909, 5.614, 19.838], [6.185, 2.112, 19.64], [8.583, 0.361, 21.649], [7.81, 3.692, 14.472], [8.949, 7.658, 16.202], [2.191, 9.116, 21.231], [3.7, 5.823, 16.9], [3.334, 3.869, 21.65], [7.926, 6.693, 14.823], [5.214, 7.332, 13.815], [8.583, 3.86, 21.648], [4.773, 3.87, 20.124], [8.588, 7.363, 21.655], [7.436, 2.111, 21.225], [4.05, 2.462, 13.455], [7.721, 9.31, 16.159], [3.187, 1.614, 14.945], [2.188, 2.118, 21.226], [6.427, 5.765, 14.044], [0.892, 3.868, 21.6], [8.91, 9.111, 19.837], [1.262, 9.072, 17.41], [10.009, 5.654, 16.013], [10.027, 7.363, 20.13], [10.023, 3.863, 20.125], [0.939, 9.106, 19.647], [7.438, 5.612, 21.227], [10.292, 0.299, 18.012], [6.193, 8.882, 17.495], [3.34, 7.37, 21.657], [0.805, 1.887, 17.55], [4.836, 4.37, 17.994], [4.958, 7.32, 17.886], [10.309, 2.046, 15.735], [6.187, 9.109, 19.643], [6.146, 7.363, 21.6], [0.802, 5.641, 17.583], [2.269, 4.44, 17.095], [6.142, 3.866, 21.598], [2.188, 5.618, 21.23], [2.701, 9.126, 16.005], [0.935, 2.111, 19.642], [5.028, 0.004, 17.832], [9.217, 3.808, 15.935], [6.186, 5.613, 19.642], [2.291, 0.58, 17.531], [0.936, 5.612, 19.644], [10.329, 3.755, 17.921], [2.912, 6.235, 15.083], [3.334, 0.369, 21.649], [8.908, 2.11, 19.834], [2.898, 6.809, 12.471], [0.897, 7.362, 21.605], [0.892, 0.368, 21.6], [7.547, 7.195, 17.596], [6.562, 5.338, 17.623], [10.236, 7.535, 17.898], [10.024, 0.362, 20.125], [0.731, 6.104, 11.365], [4.14, 7.691, 12.818], [4.052, 4.487, 13.472], [8.016, 0.916, 14.571], [7.042, 10.027, 14.873], [5.482, 8.924, 13.819], [8.989, 2.968, 11.573], [5.549, 5.5, 15.85]]}, "structure_after_r2SCAN": {"cell_angstrom": [10.5, 10.5, 27.0], "elements": "Si O O Si O O Si O O O O O O O O O O O Si Si O Si O O O O Si Si O O Si O O Si Si O Si O Si Si O O O O Si Si O O O O O O O Si Si O O O Si Si Si O O Si O O O Si O O O Si O Hf Hf O Hf O O O Hf O O Hf O O O O O O Hf Hf Hf O O O O Hf O Hf Hf O O Hf Hf O O Hf O Hf Hf O Hf O Hf O Hf O O O O O Hf O O Hf O O O Hf O O O O O O O O O O O Hf O Hf O Be O O Be Be Be O", "tags": "11011001011100100110111101100100010001010000011110010010001101101000101011122212211221222112121122221112122112222112111122112212112121122122111211111111", "positions_angstrom": [[3.433, 10.291, 11.436], [3.276, 6.458, 10.007], [6.627, 9.704, 5.486], [2.855, 5.618, 13.646], [7.663, 7.055, 11.973], [6.718, 4.893, 7.68], [4.509, 2.993, 8.393], [5.868, 2.972, 9.281], [7.6, 8.615, 7.778], [1.692, 3.356, 11.176], [5.796, 5.375, 11.726], [5.418, 9.801, 15.04], [5.556, 5.339, 5.343], [1.045, 4.351, 6.004], [4.035, 9.823, 9.984], [8.348, 3.036, 8.343], [1.243, 9.675, 5.617], [7.709, 4.827, 10.133], [0.684, 4.309, 12.102], [0.204, 8.68, 6.394], [4.089, 9.356, 12.583], [7.821, 8.732, 12.119], [3.606, 1.359, 11.621], [9.15, 7.508, 9.475], [4.457, 6.346, 7.463], [6.679, 9.433, 13.028], [1.95, 6.689, 10.903], [7.862, 9.688, 6.563], [9.864, 2.401, 6.306], [9.819, 3.052, 10.452], [4.021, 10.445, 8.503], [7.293, 3.114, 5.895], [2.915, 6.08, 5.37], [0.762, 2.695, 9.905], [3.371, 5.82, 8.525], [4.822, 3.277, 6.814], [7.117, 3.914, 8.924], [7.532, 9.219, 10.565], [1.555, 5.878, 6.259], [6.91, 6.06, 10.844], [3.652, 4.265, 8.943], [3.831, 10.454, 5.382], [1.917, 5.953, 7.841], [3.85, 1.557, 8.592], [6.113, 4.17, 6.341], [0.586, 0.188, 11.245], [6.516, 7.051, 9.615], [9.757, 3.982, 12.796], [9.109, 9.118, 13.027], [1.891, 1.73, 6.235], [5.171, 9.845, 7.521], [1.14, 1.132, 10.036], [8.015, 0.734, 7.052], [0.844, 2.901, 6.74], [6.994, 2.366, 13.314], [9.223, 9.119, 5.885], [2.683, 10.059, 7.667], [0.941, 3.118, 8.353], [-0.07, 8.495, 9.495], [7.652, 8.168, 9.316], [2.395, 0.167, 6.18], [1.247, 7.871, 10.142], [5.408, 2.178, 13.455], [8.362, 2.306, 6.873], [10.056, 9.741, 10.442], [4.749, 7.971, 5.464], [0.517, 7.113, 6.002], [4.431, 6.442, 5.848], [-0.006, 0.895, 12.575], [0.293, 8.938, 8.001], [1.731, 4.47, 13.374], [5.069, 9.499, 5.922], [1.894, 9.845, 11.67], [3.734, 0.422, 15.805], [9.599, 0.284, 14.251], [3.661, 9.335, 19.309], [4.779, 7.587, 19.598], [6.144, 0.584, 21.07], [2.191, 7.316, 17.306], [3.66, 5.84, 19.309], [4.776, 0.586, 19.595], [7.895, 4.223, 16.574], [7.652, 2.376, 11.877], [7.442, 9.329, 20.698], [3.661, 2.338, 19.307], [10.5, 9.332, 15.331], [8.912, 5.833, 19.309], [6.188, 2.33, 19.111], [8.586, 0.58, 21.12], [7.338, 3.83, 14.005], [8.976, 7.756, 15.657], [2.194, 9.334, 20.702], [3.707, 5.982, 16.734], [3.337, 4.088, 21.121], [7.852, 6.426, 14.626], [5.058, 7.434, 13.524], [8.586, 4.078, 21.119], [4.776, 4.089, 19.595], [8.591, 7.582, 21.126], [7.439, 2.329, 20.696], [3.58, 2.717, 13.037], [7.849, 9.524, 15.574], [2.908, 1.79, 14.543], [2.191, 2.336, 20.697], [6.207, 5.766, 13.695], [0.895, 4.086, 21.071], [8.913, 9.329, 19.309], [1.291, 9.22, 16.964], [10.17, 5.852, 15.339], [10.03, 7.581, 19.601], [10.026, 4.081, 19.596], [0.942, 9.325, 19.118], [7.442, 5.83, 20.698], [10.214, 0.564, 17.477], [6.202, 9.129, 16.988], [3.343, 7.588, 21.128], [0.73, 2.15, 17.02], [4.942, 4.51, 17.536], [4.973, 7.601, 17.443], [10.084, 2.239, 15.212], [6.19, 9.328, 19.114], [6.149, 7.582, 21.072], [0.795, 5.783, 17.026], [2.299, 4.538, 16.775], [6.145, 4.085, 21.07], [2.191, 5.837, 20.701], [2.775, 9.292, 15.624], [0.938, 2.33, 19.113], [5.023, 0.27, 17.389], [9.117, 4.128, 15.076], [6.189, 5.832, 19.113], [2.217, 0.772, 17.084], [0.939, 5.83, 19.116], [10.308, 3.996, 17.4], [2.728, 6.429, 14.963], [3.337, 0.588, 21.12], [8.911, 2.329, 19.306], [2.692, 6.834, 12.417], [0.9, 7.581, 21.076], [0.896, 0.586, 21.071], [7.55, 7.475, 17.078], [6.652, 5.579, 17.096], [10.189, 7.661, 17.352], [10.027, 0.58, 19.596], [0.731, 5.694, 11.253], [3.834, 7.862, 12.788], [4.161, 4.699, 13.469], [7.659, 1.106, 14.183], [6.899, 10.188, 14.455], [5.315, 9.008, 13.606], [8.923, 3.138, 11.653], [5.409, 5.8, 15.535]]}, "run_times": ["melt and quench of 2 cells with the learned potential PET-MAD, 64 runs (152 atoms): 2,042 to 4,110 s each on 4 vCPUs (AMD EPYC, Intel Xeon).", "r²SCAN relaxation, 128 runs (152 atoms): 95 to 919 s each on 16 vCPUs (AMD EPYC, Intel Xeon).", "HSE06 single point, 4 runs (152 atoms): 384 to 696 s each on 16 vCPUs (AMD EPYC, Intel Xeon)."]}